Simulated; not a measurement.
{"formula": "Zr4CoZn3", "space_group": "P4/mmm", "property": "altermagnetism and spin splitting", "method": {"name": "r²SCAN", "program": "dft", "known_error": "Its classing of a given order agreed with a second analysis for all 137 antiferromagnets in our tests, so it is as sure as the calculated order and structure."}, "notes": ["The remaining notes are on the crystal's structure and ground state.", "r²SCAN puts the magnetic metals Cr, Fe and Co too low in energy beside many of their compounds, so one that has been made can seem unstable, most of all where that element is among its competing phases.", "r²SCAN can give a metal moments that are too large, or that the real one lacks, and can choose the wrong order."], "structure": {"cell": {"a": 3.28, "c": 13.328}, "sites": [["Zr", "2g", 0, 0, 0.1182], ["Zr", "2g", 0, 0, 0.3727], ["Co", "1c", 0.5, 0.5, 0], ["Zn", "1d", 0.5, 0.5, 0.5], ["Zn", "2h", 0.5, 0.5, 0.2453]], "relaxed_in": "r²SCAN", "starting_structure": "a calculated one from the Alexandria database"}, "values": {"is_altermagnet": false, "largest_spin_moment_within_a_sphere_μB": 1.64}, "ground_state": {"method": "r²SCAN", "program": "dft", "energy_above_hull_meV_per_atom": 12, "magnetic_order": "antiferromagnetic"}, "notes_on_the_results": {"notes": ["In the calculated order, spins are parallel out to 13.12 Å, and opposed in all of the Co–Co pairs at 13.33 Å and in none at 13.52 Å. The real crystal's pattern can be another.", "It isn't an altermagnet, since a translation takes one spin's atoms to the other's, which makes the two spins' bands the same at every k-point. None of the orders that were searched is one."]}}